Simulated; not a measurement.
{"formula": "NiRhPd", "space_group": "Cm", "property": "relaxed structure and formation energy", "method": {"name": "r²SCAN", "program": "dft", "known_error": "On magnetic metals in our tests, it missed measured formation enthalpies by 0.08 eV per atom and volumes by 2% on average. Its competing phases and elements may have used any of our builds. Put on one zero, their energies agreed within 0.13 meV per atom in nine of ten, but about one magnetic run in fifty ended in another state."}, "notes": ["A learned potential took the relaxation's first steps, and DFT finished it. No distortion of lower symmetry was looked for, except any that an order of spins or orbitals brings, so the crystal may be unstable against one.", "The hull is built from a list of measured and predicted phases of these elements, in the same method. Most of those were relaxed by a learned potential and then loosely by DFT, which in a few left the potential's cell as it was.", "In our tests the cohesive energies of 22 transition metals missed by 0.4 eV per atom on average, and a compound carries its elements' errors in proportion.", "The states at the Fermi level are averaged over about 0.1 eV.", "A label such as Ni1 counts that element's sites, in the structure's order.", "The formation energy is relative to ferromagnetic fcc Ni, fcc Rh and fcc Pd (ferromagnetic in r²SCAN, unlike the real metal; the moments lower that metal by about 10 meV per Pd atom).", "Our list of phases has no other structure of this formula, so none was compared.", "The calculation leaves out spin–orbit coupling, which is strong on Rh, and can change or remove the moments, and with them the order and any gap.", "r²SCAN can give a metal moments that are too large, or that the real one lacks, and can choose the wrong order."], "structure": {"cell": {"a": 8.835, "b": 2.68, "c": 7.423, "beta": 114.94}, "sites": [["Ni", "2a", 0, 0, 0], ["Ni", "2a", 0.3463, 0, 0.1648], ["Rh", "2a", 0.0017, 0, 0.4793], ["Rh", "2a", 0.6677, 0, 0.3054], ["Pd", "2a", 0.3389, 0, 0.6638], ["Pd", "2a", 0.6731, 0, 0.8476]], "relaxed_in": "r²SCAN", "before_relaxation": {"source": "a calculated one from the Alexandria database", "space_group": "Cm", "cell": {"a": 8.916, "b": 2.715, "c": 7.475, "beta": 114.8}, "sites": [["Ni", "2a", 0, 0, 0], ["Ni", "2a", 0.3439, 0, 0.1613], ["Rh", "2a", 0.0016, 0, 0.4766], ["Rh", "2a", 0.6681, 0, 0.3075], ["Pd", "2a", 0.3386, 0, 0.6621], ["Pd", "2a", 0.6714, 0, 0.8439]]}}, "values": {"formation_energy_eV_per_atom": 0.039, "energy_above_hull_meV_per_atom": 49, "cohesive_energy_eV_per_atom": 4.69, "band_gap_eV": 0.0, "states_at_fermi_level_per_eV_per_atom": 1.04, "unenhanced_sommerfeld_coefficient_mJ_per_K2_per_mol_of_atoms": 2.44, "density_g_per_cm3": 11.17, "volume_Å3_per_atom": 13.28, "magnetic_order": "ferromagnetic", "kind_of_order_is_decided_in_this_method": true, "net_moment_μB_per_formula_unit": 2.16, "dimensions_of_bonding": 3, "is_polar": true, "nearest_neighbours_Å": {"Ni–Rh": 2.51, "Ni–Pd": 2.58}, "neighbours": {"Ni1": "2 Rh at 2.51 Å, 5 Ni (2 at 2.56, 2 at 2.68 and 1 at 2.78 Å) and 5 Pd (3 at 2.62 and 2 at 2.66 Å) [cuboctahedron]", "Ni2": "5 Rh (2 at 2.54, 1 at 2.58 and 2 at 2.60 Å), 5 Ni (2 at 2.56, 2 at 2.68 and 1 at 2.78 Å) and 2 Pd at 2.58 Å [cuboctahedron]", "Rh1": "2 Ni at 2.54 Å, 5 Rh at 2.68 Å and 5 Pd (1 at 2.70, 2 at 2.72 and 2 at 2.84 Å) [cuboctahedron]", "Rh2": "5 Ni (2 at 2.51, 1 at 2.58 and 2 at 2.60 Å), 5 Rh at 2.68 Å and 2 Pd at 2.79 Å [cuboctahedron]", "Pd1": "2 Ni at 2.66 Å, 5 Pd (3 at 2.68 and 2 at 2.74 Å) and 5 Rh (1 at 2.70, 2 at 2.72 and 2 at 2.79 Å) [cuboctahedron]", "Pd2": "5 Ni (2 at 2.58 and 3 at 2.62 Å), 5 Pd (3 at 2.68 and 2 at 2.74 Å) and 2 Rh at 2.84 Å [cuboctahedron]"}, "lowest_mixture_of_other_formulas": [{"formula": "NiPd3", "space_group": "P4/mmm", "share_of_atoms": 0.444, "formation_energy_eV_per_atom": -0.023, "structure_is_by_analogy": true}, {"formula": "Ni4Rh", "space_group": "I4/m", "share_of_atoms": 0.278, "formation_energy_eV_per_atom": -0.002, "structure_is_from": "Alexandria"}, {"formula": "Rh", "share_of_atoms": 0.278}], "energy_above_that_mixture_meV_per_atom": 49}, "run_times": {"relaxation_and_ground_state": ["The learned potential PET-OMat, first guess at the structure, which DFT may not use (6 atoms): 11 s on 4 vCPUs (Intel Xeon).", "r²SCAN single point, 12 runs (6 atoms): from 21 s (600 k-points, light settings) to 2.5 min (600 k-points, spin-polarised, light settings) on 4 vCPUs (Intel Xeon), summing to 14 min.", "r²SCAN single point, 28 runs (spin-polarised): from 10 s (12 atoms, 288 k-points, light settings) to 95 s (6 atoms, 1,080 k-points) on 16 vCPUs, summing to 19 min.", "r²SCAN relaxation, 3 runs (spin-polarised): from 36 s (6 atoms, 525 k-points, 5 steps) to 2.3 min (12 atoms, 256 k-points, 6 steps) on 16 vCPUs (Intel Xeon), summing to 5.0 min.", "r²SCAN single point (6 atoms, 600 k-points, spin-polarised, light settings): 95 s on 4 vCPUs (Intel Xeon).", "r²SCAN single point with band energies, 2 runs (6 atoms, 1,296 k-points, spin-polarised): 83 s (bands at 366 k-points) and 93 s (bands at 367 k-points) on 16 vCPUs (Intel Xeon).", "Together these used 8.4 vCPU-hours."]}}